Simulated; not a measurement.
{"formula": "Ba3OSe2", "space_group": "C2/c", "property": "dielectric response", "method": {"name": "r²SCAN perturbation theory for the field, and r²SCAN+rVV10 finite displacements for the vibrations, at 0 K", "program": "dft", "known_error": "In our tests against measurements, in r²SCAN, electronic permittivities of main-group and closed-shell compounds were typically 4% too high (65 crystals), and static ones under 20 were 4% off (85, mostly measured at room temperature)."}, "notes": ["The indices and the reflectance, at normal incidence, hold well below the gap and above the vibrations, and the polarisability is by Clausius and Mossotti's relation. A single permittivity is a mean over directions, and the single index and the reflectance follow from the mean electronic permittivity. The principal indices are listed lowest first, and the birefringence is their spread.", "Tensors have x along a and y in the plane of a and b, and a Born tensor is that of the atom at its site's listed position, with a row for each direction of the field. An element's sites are numbered in the structure's order.", "The listed frequencies are harmonic, at Γ and transverse, with each degenerate set given once. Stability away from Γ wasn't calculated.", "The remaining notes are on the crystal's structure and ground state.", "The gap in r²SCAN+rVV10 is typically 20 to 30% too narrow, by our tests."], "values": {"static_permittivity": 14.2, "electronic_permittivity": 4.48, "ionic_permittivity": 9.7, "refractive_index": 2.12, "principal_refractive_indices": [2.102, 2.112, 2.134], "birefringence": 0.032, "reflectance_below_the_gap": 0.128, "electronic_polarisability_Å3_per_formula_unit": 25.0, "static_permittivity_tensor": [[17.1, 0, 0], [0, 11.9, 0], [0, 0, 13.5]], "electronic_permittivity_tensor": [[4.42, 0, 0.02], [0, 4.46, 0], [0.02, 0, 4.55]], "born_charges_e": [{"site": "Ba1", "mean": 2.65, "tensor": [[2.93, 0, -0.38], [0, 2.28, 0], [-0.47, 0, 2.74]]}, {"site": "Ba2", "mean": 2.66, "tensor": [[2.47, 0, 0.29], [0, 2.62, 0], [0.39, 0, 2.89]]}, {"site": "Ba3", "mean": 2.55, "tensor": [[2.33, 0.14, -0.12], [0.11, 2.92, -0.05], [-0.09, -0.05, 2.39]]}, {"site": "Ba4", "mean": 2.59, "tensor": [[2.29, -0.04, 0.05], [-0.08, 2.65, -0.23], [0.03, -0.19, 2.83]]}, {"site": "O", "mean": -2.94, "tensor": [[-2.49, 0.26, 0.13], [0.28, -3.3, -0.11], [0.09, -0.09, -3.01]]}, {"site": "Se1", "mean": -2.45, "tensor": [[-2.48, -0.01, -0.1], [0.03, -2.35, -0.09], [-0.08, -0.08, -2.54]]}, {"site": "Se2", "mean": -2.4, "tensor": [[-2.35, -0.12, 0.08], [-0.1, -2.37, 0.05], [0.09, 0.08, -2.49]]}], "infrared_active_frequencies_cm-1": [33, 41, 42, 56, 58, 62, 73, 77, 79, 80, 83, 84, 90, 96, 98, 99, 99, 100, 106, 110, 114, 114, 125, 128, 130, 156, 164, 248, 293, 312, 336, 351, 386], "permittivity_that_each_adds": [0.14, 0.0, 0.13, 0.08, 0.88, 0.01, 0.0, 0.01, 1.56, 0.0, 0.09, 0.84, 0.03, 0.45, 0.14, 0.12, 0.27, 1.07, 1.09, 0.11, 0.02, 0.36, 0.33, 0.23, 0.01, 0.05, 0.07, 0.54, 0.47, 0.11, 0.09, 0.24, 0.13], "other_optical_frequencies_cm-1": [28, 42, 43, 50, 53, 60, 63, 68, 71, 73, 78, 80, 81, 84, 84, 89, 93, 99, 99, 102, 104, 109, 110, 111, 122, 124, 129, 129, 137, 163, 249, 308, 323, 346, 347, 377], "highest_polar_longitudinal_frequency_cm-1": 422}, "structure": {"cell": {"a": 7.007, "b": 14.212, "c": 15.691, "beta": 94.71}, "sites": [["Ba", "4e", 0, 0.0137, 0.25], ["Ba", "4e", 0, 0.4003, 0.25], ["Ba", "8f", 0.185, 0.3245, 0.8684], ["Ba", "8f", 0.2363, 0.0975, 0.5318], ["O", "8f", 0.2224, 0.4958, 0.8416], ["Se", "8f", 0.2203, 0.2069, 0.3427], ["Se", "8f", 0.241, 0.1019, 0.9273]], "relaxed_in": "r²SCAN+rVV10", "starting_structure": "a calculated one from the Alexandria database"}, "ground_state": {"method": "r²SCAN+rVV10", "program": "dft", "energy_above_hull_meV_per_atom": 71, "magnetic_order": "none"}, "notes_on_the_results": {"notes": ["Of the 9.70 that the ions add to the mean permittivity, 1.56 comes from the vibration at 79 cm⁻¹ (kinetic energy 55% Se and 44% Ba), 1.09 from that at 106 cm⁻¹ (72% Se and 27% Ba) and 1.07 from that at 100 cm⁻¹ (66% Se and 34% Ba). The lowest vibration that adds 0.1 or more is at 33 cm⁻¹ (94% Ba), and adds 0.14. The polar vibrations' mean frequency, weighted by what each adds and taken over inverse squares, is 87 cm⁻¹.", "The lowest optical vibration's kinetic energy is 78% Ba and 19% Se, and the highest one's 96% O.", "The structure's symmetry forbids piezoelectricity."]}, "run_times": {"this_property": ["r²SCAN+rVV10 finite-difference Γ-point phonons with their ground state (24 atoms, 24 k-points): 27 min on 16 vCPUs (Intel Xeon).", "r²SCAN DFPT permittivity and Born charges with their ground state (24 atoms, 24 k-points, further k-points of its own for the field's response): 71 s on 16 vCPUs (Intel Xeon).", "Together these used 7.4 vCPU-hours."]}}